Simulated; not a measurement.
{"formula": "Mg3Cu7Zn2", "space_group": "R-3m", "property": "optical response and colour of a metal", "method": {"name": "r²SCAN", "program": "dft", "known_error": "In our tests on 21 metals, its reflectance near 633 nm missed the measured one by 4 percentage points in the median, but by 19 to 28 in copper, TiN and AuAl₂, and in an earlier test by 38 in VN."}, "notes": ["The spectrum is that of independent particles, without local fields or spin–orbit coupling. The free electrons' damping isn't calculated, but taken as 0.1 eV. The transitions between bands are smeared by 0.1 eV, and their lifetimes, which would smooth peaks and dips, are left out.", "A reflectance is a flat surface's at normal incidence, and the colour is that of its mirror reflection in daylight. They and ε are means over polarisations. The film is free-standing and has that mean ε, and the sunlight is AM1.5G. The sphere is far smaller than the wavelength, and a value for a range is a mean over photon energy.", "r²SCAN puts the filled d bands of Cu too high, so any transitions from them begin too low, in a true metal by some tenths of an eV.", "The lowest plasmon is taken as the first energy at which ε₁ rises through zero with an ε₂ under 2, or under 5 if that zero is sharp. The strongest peak of energy loss can lie far higher. Over 8 eV ε₁ often grazes zero, so the plasmon can be many eV wide, and another zero could have counted. Its energy hasn't been tested against measurement."], "values": {"unscreened_plasma_energy_of_free_electrons_eV": 6.88, "least_unscreened_plasma_energy_over_polarisations_eV": 6.21, "polarisation_of_plasmon_and_onset": "along c", "lowest_plasmon_eV": 11.33, "interband_onset_eV": null, "reflectance_percent": {"450 nm": 64, "550 nm": 72, "633 nm": 80, "650 nm": 81}, "permittivity_at_633_nm": {"ε1": -16, "ε2": 8.5}, "interband_ε2": {"0.5 eV": 106, "0.75 eV": 45, "1 eV": 22, "1.25 eV": 19, "1.5 eV": 9.6, "2 eV": 7.9, "3 eV": 7.1, "5 eV": 4.0}, "plasmonic_quality_−ε1/ε2_at_633_nm": 1.8, "colour_CIELAB": {"L*": 88, "a*": 3, "b*": 7, "C*": 8}, "sunlight_absorbed_by_an_opaque_piece_percent": 19, "daylight_through_a_10_nm_film_percent": 36, "width_of_hyperbolic_range_eV": 0.0, "absorption_of_a_small_sphere_in_water_um2_per_um3": {"400 to 700 nm": 21, "700 to 1350 nm": 1.6}, "mean_interband_ε2_from_800_to_2500_nm": 33}, "structure": {"cell": {"a": 4.954, "c": 23.995}, "sites": [["Mg", "3a", 0, 0, 0], ["Mg", "6c", 0, 0, 0.1431], ["Cu", "3b", 0, 0, 0.5], ["Cu", "18h", 0.1653, 0.8347, 0.2484], ["Zn", "6c", 0, 0, 0.3332]], "relaxed_in": "r²SCAN", "starting_structure": "a calculated one from the Alexandria database"}, "ground_state": {"method": "r²SCAN", "program": "dft", "energy_above_hull_meV_per_atom": 40, "magnetic_order": "none"}, "notes_on_the_results": {"notes": ["The free electrons' plasma energy is 6.88 eV (6.2 across c and 8.0 along c). The plasmon is given for light polarised along c, where the crystal conducts best. With the transitions between bands, the lowest plasmon lies at 11.33 eV, where that polarisation's ε₁ rises through zero and ε₂, with the free electrons' part, is 1.1.", "For light polarised along c, the ε₂ of the transitions between bands is already over 1 at 0.3 eV, the lowest energy that is looked at, so no onset is given. A clear window, in which it stays under 1 just above the plasmon, is looked for only where the plasmon lies under 5 eV.", "At 633 nm, depending on the polarisation, it reflects 78% across c and 85% along c, a contrast of 7 points.", "The absorption of a small sphere of it in water has no strong, clear peak between 0.5 and 5 eV, but rises to 133 μm² per μm³ by 5 eV. The sphere's plasmon needs ε₁ near −3.5 and a small ε₂."]}, "run_times": {"this_property": ["r²SCAN single point with independent-particle optics (12 atoms, 392 k-points, 149 bands, k·p interpolation between the k-points): 1.8 min on 4 vCPUs (Intel Xeon)."]}}